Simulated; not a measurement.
{"step": "Zn(C2H5)2F* → Zn(C2H5)F* + C2H5*", "face": "Ru(0001)", "about": "Part of a network of reactions for the thermal atomic layer deposition of Ru on itself. The slab was cut from the crystal at rev-vdW-DF2's lattice (a = 2.711, c = 4.276 Å), and is 6.4 Å thick, with its lowest 50% of atoms held. In rev-vdW-DF2's tests of this slab with Cl, CO and an adatom, a finer k-mesh than the energies' moved an energy of adsorption by up to 0.01 eV (0.5%), a wider cell (where the site was the same) by 0.01 eV (0.6%), and more held layers by 0.07 eV (3.3%), where the percentages are of those energies' mean size.", "method": "Plane-wave PAW DFT in our DFT code. rev-vdW-DF2 made the structures and vibrations, from starts that learned potentials proposed, and r²SCAN+rVV10, optB88-vdW and RPBE are single points on those structures. optB88-vdW is close kin to rev-vdW-DF2, so their agreement shows little, and RPBE has no dispersion, so it binds large fragments too weakly. A star marks what is adsorbed. Each fragment is alone in its cell on a clean face, where a film that grows is crowded and rough. Energies are electronic, with no zero-point energy unless they say so. The slab is Ru64, with its lowest 32 atoms held, in a cell of 1.02 nm² by 25 Å, with a dipole correction. Its k-mesh is 2×2 shifted for structures and 3×3 shifted for energies, which are extrapolated from a Gaussian smearing of 0.2 eV. Each energy had a search for lower electronic states. rev-vdW-DF2's also tested for a magnet, and the other methods have spin only where it found one. Wavenumbers are with the slab held still, so by the reduced mass the stretch of a bond to one of its atoms is too low, by up to about half where that atom is much the lighter. Reactants and products are each at their lowest found, and apart, from runs that aren't among those timed here. Atoms count as bonded within 1.22 times the sum of their covalent radii plus 0.1 Å, and hollows of different stacking aren't told apart.", "search": "The learned potential PET-MAD began 18 scans and 40 guesses with the bonds half made, and refined the lowest, which it also tried at 24 other places. Another learned potential climbed from 32 copies of the lowest tops. DFT tried 3 of the lowest paths, and a lower one may exist. Moves between sites and conformers are taken to be faster than the step. One calculator jumped between all these structures, which is the likely cause of any warning on its trajectory's energy.", "known_errors": ["Against 15 barriers of small molecules on Ru, Rh, Ir and NiAl, derived from measurements (three are those of functionals that match molecular beams, one of them RPBE), the mean absolute error was 0.41 eV (46% of the mean size) in rev-vdW-DF2, 0.50 (55%) in r²SCAN+rVV10, 0.35 (39%) in optB88-vdW and 0.16 (18%) in RPBE. On average rev-vdW-DF2 put the 7 from the gas 0.56 eV (77%) too low, the 5 splittings on the surface 0.29 eV (31%) too low and the 3 recombinations 0.28 eV (22%) too high. In rev-vdW-DF2, 29 differences between them of over 0.2 eV (0.87 on average) were 58% off, and 86% had the right sign. So rev-vdW-DF2 missed our pass mark (0.2 eV and 25%, with differences under 50% off and 85% right in sign). RPBE met it. Trends between faces are barely tested. No measured case had a halogen, a precursor or a large ligand, or was on Mo or a silicide.", "In all 26 whole reactions that were checked against tabulated enthalpies (of metal halides, carbonyls and RuO₄), all four methods put the way from the gaseous precursor to the film too far uphill, by a mean 1.6 to 1.9 eV a molecule (47% to 57% of the mean size). Their spread doesn't show this error, and how it's shared among the steps is unknown.", "A random 162 steps were searched again on PET-MAD alone, about three times as hard and from another seed. In rev-vdW-DF2 its top was over 0.1 eV lower (about 14% of a typical barrier) in 24, and that much higher in 11. Only 10 of the lower ones were converged saddles that lead to the products, and those were at most 0.5 eV lower.", "As a test of the program alone, VASP made r²SCAN+rVV10 single points on the same structures for 1099 steps of smaller fragments without spin. Its barriers differed from our DFT code's by a mean 0.004 eV (0.6% of their mean size), and by at most 0.03."], "outcome": "The top is a saddle that was converged on DFT's forces, with a negative curvature along its mode. DFT relaxations from its two sides gave the structures before and after it. Those could stop at 0.05 eV/Å, so either may be a shelf and no true minimum.", "top_above_the_reactants_eV": {"rev-vdW-DF2": 0.03, "r²SCAN+rVV10": 0.06, "optB88-vdW": 0.01, "RPBE": -0.04, "range": "0.10 eV, of values near zero (0.05 eV without RPBE)"}, "reaction_energy_eV": {"rev-vdW-DF2": -0.53, "r²SCAN+rVV10": -0.31, "optB88-vdW": -0.54, "RPBE": -0.91, "range": "0.60 eV, 105% of their mean size (0.23 eV without RPBE)", "signs": "agree"}, "rates": {"about": "By transition-state theory, at kT/h over the highest in free energy of the top and the two sides, with no tunnelling, diffusion or count of equivalent paths. Where two fragments meet, a constant is per site, and is to be multiplied by both coverages. The adsorbate's atoms vibrate harmonically on a rigid slab, with imaginary modes and those under 50 cm⁻¹ raised to that, which understates the entropy of what is loosely bound.", "°C": [200, 300, 400], "forward": {"rev-vdW-DF2_zero_point_change_to_the_top_eV": 0.0, "rev-vdW-DF2_prefactor_over_the_top_at_300_°C_per_s": "4.2e+12", "log10_rate_constant_per_s": {"rev-vdW-DF2": [12.2, 12.3, 12.4], "r²SCAN+rVV10": [11.9, 12.1, 12.2], "optB88-vdW": [12.5, 12.6, 12.6], "RPBE": [13.0, 13.0, 12.9], "range": [1.1, 0.9, 0.7], "range_without_RPBE": [0.6, 0.5, 0.4]}}, "backward": {"rev-vdW-DF2_zero_point_change_to_the_top_eV": -0.01, "rev-vdW-DF2_prefactor_over_the_top_at_300_°C_per_s": "5.4e+11", "log10_rate_constant_per_s": {"rev-vdW-DF2": [5.8, 6.8, 7.6], "r²SCAN+rVV10": [7.8, 8.5, 9.0], "optB88-vdW": [6.0, 7.0, 7.7], "RPBE": [2.5, 4.2, 5.3], "range": [5.3, 4.3, 3.7], "range_without_RPBE": [2.0, 1.7, 1.4]}}}, "in_rev-vdW-DF2": {"apart": {"Zn(C2H5)2F*": "Zn to 3 Ru; C to 1 Ru (×2); F to 1 Ru", "Zn(C2H5)F*": "Zn to 3 Ru; F to 1 Ru", "C2H5*": "C to 3 Ru; H to 1 Ru (×2)"}, "along_the_path": {"before": {"eV_against_the_top_on_the_structures_mesh": -0.01, "parting_Zn1–C2_Å": 2.15, "bonded": "Zn to 3 Ru; C to 1 Ru (×2); F to 1 Ru"}, "top": {"eV_against_the_top_on_the_structures_mesh": 0.0, "parting_Zn1–C2_Å": 2.22, "bonded": "Zn to 3 Ru; C to 1 Ru; F to 1 Ru"}, "after": {"eV_against_the_top_on_the_structures_mesh": -0.44, "parting_Zn1–C2_Å": 3.09, "bonded": "Zn to 3 Ru; C to 2 Ru; H to 1 Ru; F to 1 Ru"}}, "at_the_top": {"bonds_to_the_slab_Å": {"Zn1–Ru(s)": [2.5, 2.56, 2.72], "C2–Ru(s)": [2.3], "F16–Ru(s)": [2.19]}, "own_bonds_Å": {"Zn1–C2": 2.22, "C2–C5": 1.53, "Zn1–C9": 2.06, "C9–C12": 1.52, "Zn1–F16": 1.96}, "bader_charge_e": -0.45, "bader_charges_e": {"Zn1": 0.84, "C2": -0.29, "C5": 0.02, "C9": -0.31, "C12": 0.03, "F16": -0.7}, "work_function_eV": {"clean": 5.3, "with_it": 4.34}, "d_band_centre_of_the_bonded_atoms_when_clean_eV": -1.46, "largest_move_of_a_slab_atom_Å": 0.11, "wavenumbers_cm-1": "54i 60 79 87 88 95 115 132 165 184 188 216 238 246 273 362 380 412 438 528 841 865 933 939 990 1006 1111 1136 1167 1172 1343 1354 1364 1373 1384 1387 1424 1428 2692 2705 2782 2790 2799 2904 2915 2924 2978 2983", "structure_Å": "Zn1 0.00 0.00 2.05; C2 -2.08 0.76 2.29; H3 -3.09 0.31 2.17; H4 -1.72 0.09 3.12; C5 -2.18 2.18 2.84; H6 -1.20 2.69 2.91; H7 -2.66 2.21 3.83; H8 -2.83 2.83 2.19; C9 1.72 0.99 2.62; H10 1.97 2.01 2.28; H11 1.06 1.20 3.51; C12 2.94 0.20 3.06; H13 3.77 0.30 2.34; H14 3.33 0.56 4.03; H15 2.74 -0.88 3.15; F16 -0.09 -1.95 2.21; Ru(s) -0.06 -1.81 0.02; Ru(s) -1.49 0.64 0.07; Ru(s) 1.36 0.66 0.05"}}, "notes": ["In RPBE the top lies below the reactants or the products, so the barrier is only the rise to the higher of those."], "run_times": ["a search for a fragment's poses with the learned potential PET-MAD (80 atoms): 1,036 s on 16 vCPUs (AMD EPYC).", "a search for a step's saddles with the learned potential PET-MAD (80 atoms): 566 s on 16 vCPUs (AMD EPYC).", "rev-vdW-DF2 search for a saddle and its ends in our DFT code, with the learned potential PET-MAD choosing the steps, 2 runs (80 atoms): 585 to 780 s each on 16 vCPUs (AMD EPYC).", "rev-vdW-DF2 relaxation of a slab in our DFT code (64 atoms): 29 s on 16 vCPUs (AMD EPYC).", "rev-vdW-DF2 single point on a slab in our DFT code, with a search for lower electronic states, 3 runs (64 to 80 atoms): 18 to 333 s each on 16 vCPUs (AMD EPYC).", "r²SCAN+rVV10 single point on a slab in our DFT code, with a search for lower electronic states, 2 runs (64 to 80 atoms): 115 to 279 s each on 16 vCPUs (AMD EPYC, Intel Xeon).", "optB88-vdW single point on a slab in our DFT code, with a search for lower electronic states, 2 runs (64 to 80 atoms): 35 to 98 s each on 16 vCPUs (AMD EPYC, Intel Xeon).", "RPBE single point on a slab in our DFT code, with a search for lower electronic states, 2 runs (64 to 80 atoms): 31 to 85 s each on 16 vCPUs (AMD EPYC, Intel Xeon).", "searches for saddles and their ends with a learned potential, and not DFT (80 atoms): 39 s on one shared H100.", "rev-vdW-DF2 force constants of an adsorbate by finite differences in our DFT code, 3 runs (80 atoms): 449 to 869 s each on 16 vCPUs (AMD EPYC, Intel Xeon)."]}